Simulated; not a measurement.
{"formula": "KAg2Sb2", "space_group": "C2/m", "property": "relaxed structure and formation energy", "method": {"name": "r²SCAN+rVV10", "program": "dft"}, "notes": ["A learned potential took the relaxation's first steps, and DFT finished it. No distortion of lower symmetry was looked for, except any that an order of spins or orbitals brings, so the crystal may be unstable against one.", "The values with spin–orbit coupling rest on a further run, with no atom moved. All the others leave it out.", "The hull is built from a list of measured and predicted phases of these elements, in the same method. Most of those were relaxed by a learned potential and then loosely by DFT, which in a few left the potential's cell as it was.", "In our tests the cohesive energies of 22 transition metals missed by 0.4 eV per atom on average, and a compound carries its elements' errors in proportion.", "The states at the Fermi level are averaged over about 0.1 eV.", "The formation energy is relative to bcc K, fcc Ag and rhombohedral Sb."], "caution": "Some of these results are doubtful; see the notes after them.", "structure": {"cell": {"a": 12.27, "b": 4.725, "c": 4.864, "beta": 110.97}, "sites": [["K", "2a", 0, 0, 0], ["Ag", "4i", 0.2486, 0, 0.8114], ["Sb", "4i", 0.3768, 0, 0.4192]], "relaxed_in": "r²SCAN+rVV10", "before_relaxation": {"source": "a guess, made by putting other elements into another crystal's structure, and relaxing or resizing it with learned potentials", "space_group": "C2/m", "cell": {"a": 12.114, "b": 4.778, "c": 4.992, "beta": 111.94}, "sites": [["K", "2a", 0, 0, 0], ["Ag", "4i", 0.2495, 0, 0.8228], ["Sb", "4i", 0.3748, 0, 0.4296]]}}, "values": {"formation_energy_eV_per_atom": -0.238, "energy_above_hull_meV_per_atom": 0, "cohesive_energy_eV_per_atom": 2.81, "band_gap_eV": 0.0, "states_at_fermi_level_per_eV_per_atom": 0.29, "unenhanced_sommerfeld_coefficient_mJ_per_K2_per_mol_of_atoms": 0.68, "density_g_per_cm3": 6.29, "volume_Å3_per_atom": 26.33, "magnetic_order": "none", "formation_energy_with_spin_orbit_eV_per_atom": -0.239, "band_gap_with_spin_orbit_eV": 0.0, "states_at_fermi_level_with_spin_orbit_per_eV_per_atom": 0.29, "dimensions_of_bonding": 3, "is_polar": false, "nearest_neighbours_Å": {"Ag–Sb": 2.81, "K–Ag": 3.49}, "neighbours": {"K": "8 Ag (2 at 3.49, 4 at 3.73 and 2 at 4.03 Å) and 8 Sb (4 at 3.58 and 4 at 3.77 Å) [2 more Sb at 4.33 Å]", "Ag": "4 Sb (1 at 2.81, 2 at 2.82 and 1 at 2.87 Å), 2 Ag at 2.98 Å and 4 K (1 at 3.49, 2 at 3.73 and 1 at 4.03 Å) [2 more Ag at 3.85 Å]", "Sb": "4 Ag (1 at 2.81, 2 at 2.82 and 1 at 2.87 Å), 1 Sb at 2.84 Å and 4 K (2 at 3.58 and 2 at 3.77 Å) [1 more K at 4.33 Å]"}, "lowest_mixture_of_other_formulas": [{"formula": "KSb2", "space_group": "C2/m", "share_of_atoms": 0.6, "formation_energy_eV_per_atom": -0.389, "structure_is_from": "the Materials Project"}, {"formula": "Ag", "share_of_atoms": 0.4}], "energy_above_that_mixture_meV_per_atom": -5}, "notes_on_the_results": {"notes": ["Learned potentials relaxed some other structures of this formula and put them higher, and DFT didn't calculate them, so one may still be lower. The nearest is in space group Cmcm, and is estimated to lie about 10 meV per atom higher.", "The relaxed crystal is itself among the listed phases, one built by analogy with a form of KCu₂Sb₂.", "No lower state came from starting with parallel spins."], "on_the_method": {"known_error": "On compounds with a large volume per atom in our tests, it missed measured formation enthalpies by 0.06 eV per atom and volumes by 1.7% on average. Its competing phases and elements may have used any of our builds. Put on one zero, their energies agreed within 0.13 meV per atom in nine of ten, but about one magnetic run in fifty ended in another state."}}, "run_times": {"relaxation_and_ground_state": ["The learned potential PET-MAD, first guess at the structure, which DFT may not use (5 atoms): 16 s on 4 vCPUs (Intel Xeon).", "r²SCAN+rVV10 single point, 4 runs (5 atoms): from 13 s to 21 s (both of those: 243 k-points, spin-polarised, light settings) on 4 vCPUs (Intel Xeon), summing to 68 s.", "r²SCAN+rVV10 single point (5 atoms, 768 k-points): 12 s on 16 vCPUs (Intel Xeon).", "r²SCAN+rVV10 relaxation (5 atoms, 288 k-points, 6 steps): 13 s on 16 vCPUs (Intel Xeon).", "r²SCAN+rVV10 single point with band energies (5 atoms, 384 k-points, bands at 468 k-points): 12 s on 16 vCPUs (Intel Xeon).", "r²SCAN+rVV10 single point with density of states (5 atoms, 147 k-points, 1,176-point k-mesh for the density of states): 9 s on 16 vCPUs (Intel Xeon).", "r²SCAN+rVV10+SOC single point with density of states (5 atoms, 147 k-points, 1,176-point k-mesh for the density of states): 37 s on 16 vCPUs (Intel Xeon).", "Together these used 28 vCPU-minutes."]}}